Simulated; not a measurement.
{"formula": "Lu2WO6", "space_group": "P2_12_12_1", "property": "point defect", "of": {"defect": "interstitial H"}, "method": {"name": "r²SCAN supercell at one k-point, searched from several starting structures in PBEsol, corrected for its size, and set against HSE06's band edges", "program": "VASP 6.6.1, with our DFT code for the band edges and the permittivity, and pydefect 0.10.1 for the correction"}, "notes": ["Charges from +1 to −1 were calculated, in a supercell of 72 atoms whose images lie 10.3 Å apart. There, at one mean-value k-point, away from Γ, VASP relaxed eleven defect structures with PBEsol, and then, with r²SCAN, the best at each charge that the defect held. A relaxation stops, often at its first step in the second functional, once it is predicted to gain under 4 meV more in the first or 8 meV in the second, and that gain is counted. One that runs out of steps may have up to 50 meV left. The size correction (after Kumagai and Oba) uses a static permittivity of 17.1 to 19.3 by axis.", "The remaining notes are on the crystal's structure and ground state.", "In a wide-gap oxide of Ti, V, Nb, Ta, Mo or W, the gap in r²SCAN is typically 0 to 15% below the measured edge of absorption, by our tests.", "With spin–orbit coupling a gap in r²SCAN is usually too narrow, so it needn't be nearer the real one than the gap without."], "caution": "Some of these results are doubtful; see the notes after them.", "values": {"host_band_gap_eV": 4.97, "stable_charges": [1, 0, -1], "transition_levels": [{"charges": "+1/0", "above_valence_band_eV": 4.02, "below_conduction_band_eV": 0.95}, {"charges": "0/-1", "above_valence_band_eV": 4.42, "below_conduction_band_eV": 0.54}], "formation_energy_with_fermi_level_at_valence_band_top_eV": {"+1": -2.47, "0": 1.54, "-1": 5.97}, "formation_energy_with_fermi_level_in_mid_gap_eV": 0.01, "growth_for_these_energies": {"favours_the_defect": "most", "chemical_potentials_from_elements_at_0_K_eV": {"H": -0.71}, "in_equilibrium_with": ["H₂ gas at 1000 K and 1 bar"]}, "unpaired_electrons": {"+1": 0, "0": 1, "-1": 0}, "capture_of_a_carrier": {"charge_before": 0, "captures": "hole", "zero_phonon_line_eV": 4.02, "relaxation_energy_eV": 0.9, "mean_phonon_energy_meV": 78, "huang_rhys_factor": 11.5, "classical_barrier_to_nonradiative_capture_eV": 2.69, "emission_peak_if_radiative_eV": 3.12, "emission_width_at_300_K_eV": 0.66}}, "structure": {"cell": {"a": 5.135, "b": 8.94, "c": 9.753}, "sites": [["Lu", "4a", 0.0147, 0.1038, 0.4674], ["Lu", "4a", 0.04, 0.2194, 0.8736], ["W", "4a", 0.0376, 0.4948, 0.3448], ["O", "4a", 0.09, 0.8421, 0.032], ["O", "4a", 0.1778, 0.6381, 0.8182], ["O", "4a", 0.1776, 0.9543, 0.302], ["O", "4a", 0.1975, 0.6412, 0.2345], ["O", "4a", 0.2345, 0.1155, 0.0699], ["O", "4a", 0.2468, 0.5896, 0.4955]], "relaxed_in": "r²SCAN", "starting_structure": "a calculated one from the Alexandria database"}, "ground_state": {"method": "r²SCAN", "program": "our DFT code", "energy_above_hull_meV_per_atom": 25, "magnetic_order": "none"}, "notes_on_the_results": {"notes": ["Aligned by the mean electrostatic potential, HSE06's valence-band top lies 0.78 eV below r²SCAN's, and its conduction-band bottom 0.45 eV above r²SCAN's, whose gap is 3.73 eV with the supercell's settings. These values leave out spin–orbit coupling, which narrows the ground state's gap by 0.15 eV. Unless it is said below, a deep level stays put while those edges move, so its depth changes by that edge's shift.", "At a charge of +1, it has 1 O at 0.99 Å. At a charge of 0, with one unpaired electron and 78% of the atoms' spin on one W, it has 1 O at 0.99 Å. At a charge of −1, it has 1 W at 1.70 Å and 1 O at 2.07 Å.", "At a charge of 0 the defect can capture a hole from the valence-band top, which frees 4.02 eV. The atoms then move, by 2.3 amu^½ Å in mass-weighted distance, and give 0.90 eV to phonons, so the emission peaks at 3.12 eV. Of that relaxation, 0.28 eV is the correction for the cell's size, mostly for the ions' polarisation beyond it. The motion and its forces are only those within the cell. By the forces that set off that motion, the phonons' mean energy is 78 meV, and so the Huang–Rhys factor is 12. That makes the band 0.63 eV wide at half its height in the cold, and 0.66 eV at 300 K. The two states' parabolas cross 2.7 eV up, which is the classical barrier to capture without light. Any error in HSE06's gap passes into these energies. Stiff modes rule the phonons' mean energy, so the Huang–Rhys factor is a lower bound. The hole is taken from its band's edge, though by this method it first traps itself in this crystal, by 0.93 eV, which would lower the zero-phonon line by as much. In our tests in GaN, this method's emission peaks were 0.15 to 0.9 eV too low.", "H₂ is taken as no richer than at 1000 K and 1 bar, and all else is at 0 K. Steam and hydrogen's other gaseous compounds are counted only as solids at 0 K, so in a crystal that hydrogen reduces easily the true formation energy is higher. With the Fermi level less than 2.47 eV above the valence-band top its energy is below zero, so it would form until it had pushed the Fermi level back.", "By this method, the last electron at a charge of −1 is bound hardly more deeply, if at all, than one that traps itself in the perfect crystal, which gains 0.68 eV with its self-interaction avoided. So it may belong or pass to the host, and that charge may not be stable. Only its likeliest places were calculated, so a lower one may have been missed. Only the nearest neighbours are listed, so longer bonds may be left out. In such a compound of W, HSE06's gap may be too wide as well as too narrow, and the levels' depths err with it. The edges' error also passes into the formation energies of charged states, and of those with a shallow or localised carrier.", "The remaining notes are on the crystal's structure and ground state.", "The crystal lies 25 meV per atom above another structure of this formula, a measured one (COD 7712111) in space group P2/c.", "The ground state's band edges weren't searched for again with spin–orbit coupling, so its gap with that may be too wide."], "on_the_method": {"known_error": "This sort of defect wasn't checked systematically, but donors' levels deeper than 0.1 eV were 0.4 eV from measured ones on average, and anion vacancies' 0.6 eV; formation energies were 0.5 eV off for Schottky and Frenkel pairs, nearly all in halides, and a like calculation of neutral oxygen vacancies was 0.8 eV off."}}, "run_times": {"this_property": ["Our DFT code, r²SCAN single point (36 atoms, 24 k-points): 34 s on 4 vCPUs (AMD EPYC).", "Our DFT code, HSE06 single point with band energies (36 atoms, 18 k-points, bands at 3 k-points): 5.7 min on 16 vCPUs (AMD EPYC).", "Our DFT code, r²SCAN single point with band energies (36 atoms, 54 k-points, bands at 4 k-points): 16 s on 16 vCPUs (AMD EPYC).", "Our DFT code, r²SCAN DFPT Γ-point phonons, permittivity and Born charges with their ground state (36 atoms, 24 k-points, further k-points of its own for the field's response): 3.0 min on 16 vCPUs (AMD EPYC).", "pydefect, finite-size charge corrections, 13 runs: 2 to 3 s each on 4 vCPUs (AMD EPYC), summing to 27 s.", "Its runs, timed or not, include those on the perfect crystal, and any on an element, but not those behind its hull of competing phases."]}}